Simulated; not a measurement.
{"formula": "Ta2O5", "space_group": "C2/m", "property": "refractive index and optical absorption", "method": {"name": "r²SCAN by independent particles, moved to HSE06's gap, without excitons, local fields, phonons or spin–orbit coupling", "program": "dft", "known_error": "In our tests on 54 crystals with direct gaps over 1.2 eV, it missed the refractive index measured below the gap by 3% on average, while Abbe numbers were about a quarter too high, and absorption near the edge was often only half the measured."}, "notes": ["The onsets share the error of HSE06's gap. In our tests on 25 oxides of early transition metals to which it gave 2 to 4 eV, HSE06 missed the measured gap, mostly an edge of absorption, by 0.4 eV on average, and was usually too wide.", "Coordinates of k are in the reciprocal axes of the conventional cell.", "The remaining notes are on the crystal's structure and ground state.", "The gap in r²SCAN is typically 20 to 30% too narrow, by our tests."], "caution": "The crystal's structure or ground state is in some doubt; see the notes after the results.", "structure": {"cell": {"a": 12.996, "b": 3.836, "c": 3.879, "beta": 90.36}, "sites": [["Ta", "4i", 0.1459, 0, 0.0296], ["O", "2a", 0, 0, 0], ["O", "4i", 0.1491, 0, 0.5081], ["O", "4i", 0.3148, 0, 0.9983]], "relaxed_in": "r²SCAN", "starting_structure": "a calculated one from the Open Quantum Materials Database"}, "values": {"refractive_index_at_long_wavelengths": 2.08, "electronic_permittivity": 4.31, "refractive_index_at_589_nm": 2.13, "refractive_index_at_589_nm_by_polarisation": {"along b": 2.03, "at 4° from a": 2.04, "nearly perpendicular to the ab plane": 2.32}, "birefringence_at_long_wavelengths": 0.252, "birefringence_at_589_nm": 0.292, "abbe_number": 25, "onset_of_direct_absorption_at_1_per_μm_eV": 4.73, "onset_above_band_gap_eV": 0.9, "onset_of_direct_absorption_at_10_per_μm_eV": 4.86, "direct_absorption_at_589_nm_per_μm": 0, "efficiency_of_an_ideal_solar_cell_0.5_μm_thick_by_direct_absorption_percent": 0.0}, "measured": ["Measured on Ta2O5 (phase not stated): electronic permittivity 4.84 (from refractive index squared).", "Measured on Ta2O5 (phase not stated): electronic permittivity 4.8.", "Measured on Ta2O5 (phase not stated): refractive index 2.28 (at 400 nm).", "Measured on Ta2O5 (phase not stated): refractive index 2.24 (single crystal, at 514.5 nm).", "Measured on Ta2O5 (phase not stated): refractive index 2.27 (at 488 nm)."], "ground_state": {"method": "r²SCAN", "program": "dft", "energy_above_hull_meV_per_atom": 14, "magnetic_order": "none"}, "notes_on_the_results": {"notes": ["Every transition is moved up by 1.02 eV, which makes the least direct gap 4.64 eV, as in HSE06. The band gap in HSE06 is 3.83 eV, and without phonons nothing is absorbed between the two.", "The transition across r²SCAN's least direct gap, at a point near k = (0.5, 0, 0), is weak: its Kane energy 2|p|²/m is 0.03 eV, as a mean over polarisations. The first transition at that point whose mean Kane energy is 1 eV or more lies 0.25 eV higher.", "Some polarisation reaches 1 per μm at 4.70 eV, and at 4.90 eV all of them do, a spread of 0.21 eV. The first polarisation lies at 9° from c and the last along a, 79° apart.", "Up to 12 eV, the mean ε₂, smoothed, has peaks of 7.0 at 6.7 eV, 6.4 at 7.6 eV and 4.9 at 10.9 eV.", "The remaining notes are on the crystal's structure and ground state.", "The crystal lies 14 meV per atom above another structure of this formula, one built by analogy with a form of Nb₂O₅, in space group C2/c."]}, "run_times": {"this_property": ["HSE06 single point with band energies (7 atoms, 100 k-points, bands at 6 k-points): 13 s on 16 vCPUs (AMD EPYC).", "r²SCAN single point with independent-particle optics, 2 runs (7 atoms, 200 k-points): 6 s (1 k-point for the optics, 23 empty bands) and 2.0 min (32 empty bands) on 4 vCPUs (AMD EPYC).", "Together these used 12 vCPU-minutes."]}}